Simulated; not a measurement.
{"fragment": "NH2", "formula": "H2N", "covered_by": "(Cp)*, 3 in the cell, or 1.6 a nm²", "abbreviations": {"Cp": "cyclopentadienyl, C5H5"}, "face": "Ir(211)", "about": "Part of a network of reactions for the thermal atomic layer deposition of Ir on itself. The slab was cut from the crystal at rev-vdW-DF2's lattice (a = 3.859 Å), and is 8.5 Å thick, with its lowest 50% of atoms held. It has (111) terraces three atoms wide, between (100) steps. In rev-vdW-DF2's tests of this slab with Cl, CO and an adatom, a finer k-mesh than the energies' moved an energy of adsorption by up to 0.008 eV (0.4%), a wider cell (where the site was the same) by 0.009 eV (0.5%), and more held layers by 0.02 eV (1.2%), where the percentages are of those energies' mean size.", "method": "Plane-wave PAW DFT in our DFT code. rev-vdW-DF2 made the structures and vibrations, from starts that learned potentials proposed, and r²SCAN+rVV10, optB88-vdW and RPBE are single points on those structures. optB88-vdW is close kin to rev-vdW-DF2, so their agreement shows little. RPBE has no dispersion, so it binds large fragments too weakly, to the slab and to each other. A star marks what is adsorbed. Energies are electronic, with no zero-point energy unless they say so. PET-MAD ran with D3 dispersion. The slab is Ir120, with its lowest 60 atoms held, in a cell of 1.82 nm² by 25 Å, with a dipole correction. Its k-mesh is 2×2 shifted for structures and 2×2 shifted for energies, which are extrapolated from a Gaussian smearing of 0.2 eV. Each energy had a search for lower electronic states. rev-vdW-DF2's also tested for a magnet, and the other methods have spin only where it found one. In a bond or a structure the slab's atoms are marked (s) and the layer's (l), and z is from the slab's highest atom under the layer alone. Atoms count as bonded within 1.22 times the sum of their covalent radii plus 0.1 Å, and hollows of different stacking aren't told apart. Wavenumbers are with the slab held still, so by the reduced mass the stretch of a bond to one of its atoms is too low, by up to about half where that atom is much the lighter. The layer is held still too, so the stretch of a heavy atom's bond to one of its light atoms can be several times too low. The layer's copies are spectators, and whatever the equation names is added to them. Every structure has that same count, which stay whole on the slab but are arranged anew, and its energy is taken against the layer alone, as its own search arranged it, which needn't be the lowest way. What is added can squeeze the spectators into the rest of a small cell, which can cost more than on a wide face at this coverage. Only a metal atom that is added, bare or in a complex, may bond to spectators, and not if one of its ligands is their like. Any other bond to one counts as another species, and so as another step. Whether such a layer would form, or last at a process's temperature, isn't tested here.", "the_layer_alone_in_rev-vdW-DF2": {"copies_by_their_bonds": {"C to 1 Ir (×5)": 3}}, "known_errors": ["Against 9 binding energies of H, O and small molecules on Ru, Rh and Ir, derived from measurements, the mean absolute error was 0.33 eV (29% of the mean size) in rev-vdW-DF2, 0.49 (43%) in r²SCAN+rVV10, 0.33 (29%) in optB88-vdW and 0.29 (25%) in RPBE. In rev-vdW-DF2, all of them were too strong. RPBE's error is mostly that of NH₃ and two alkanes, which it binds too weakly or not at all. In rev-vdW-DF2, 7 differences between them of over 0.2 eV (0.61 on average) were 25% off, and 100% had the right sign. So rev-vdW-DF2 missed our pass mark (0.2 eV and 25%, with differences under 50% off and 85% right in sign). Trends between faces are barely tested. No measured case had a halogen, a precursor or a large ligand, or was on Mo or a compound.", "That check is of clean faces. Among spectators only two values were checked, water's binding among O on Ru and CO's barrier to burning among O on Rh (with 0.44 of a layer, against the measured 0.5), and the mean absolute error was 0.18 eV (20% of the mean size) in rev-vdW-DF2, 0.33 (37%) in r²SCAN+rVV10, 0.18 (21%) in optB88-vdW and 0.27 (30%) in RPBE. These are too few for a pass.", "A lower arrangement may exist. A fragment that is no step's reactant has seldom had such a start.", "Of 161 random states and tops on covered faces, a search twice as long from another seed found one lower by over 0.1 eV for 29 (18%), by 1.12 eV at most, and only a higher one for 25. It found one for 1 of the 2 that had none.", "In 14 random cases with no spin in the narrower cells, VASP's r²SCAN+rVV10 gave the saddles' heights over their two ends within 0.008 eV of this program's on average (1.0% of their mean size), and 0.04 eV at worst."], "search": "The learned potential PET-MAD relaxed 66 starts, and then 32 changes to the lowest. Some were set aside, as it bonded to a spectator (4 starts); a spectator broke up (2 starts). Another learned potential relaxed the lowest again. DFT relaxed 4 of the proposed structures.", "reaction": "NH3(g) → NH2* + 0.5 H2(g)", "its_energy_eV": {"covered": {"rev-vdW-DF2": -1.11, "r²SCAN+rVV10": -1.23, "optB88-vdW": -1.1, "RPBE": -0.61, "range": "0.62 eV, 61% of their mean size (0.13 eV without RPBE)", "signs": "agree"}, "clean": {"rev-vdW-DF2": -1.3, "r²SCAN+rVV10": -1.43, "optB88-vdW": -1.29, "RPBE": -0.83}}, "rise_from_the_clean_face_eV": {"rev-vdW-DF2": 0.19, "r²SCAN+rVV10": 0.2, "optB88-vdW": 0.18, "RPBE": 0.22, "range": "0.04 eV, 20% of their mean size (0.02 eV without RPBE)", "signs": "agree"}, "in_rev-vdW-DF2": {"bonded": "N to 2 Ir", "bonded_on_the_clean_face": "N to 2 Ir", "bonds_to_the_slab_Å": {"N1–Ir(s)": [2.08, 2.08]}, "own_bonds_Å": {"N1–H2": 1.02, "N1–H3": 1.02}, "bader_charge_e": -0.25, "bader_charges_e": {"N1": -1.0, "H2": 0.38, "H3": 0.38}, "work_function_eV": {"the_layer_alone": 4.24, "with_it": 4.01}, "wavenumbers_cm-1": "88 350 504 671 741 782 1489 3359 3452", "to_the_nearest_spectators_Å": ["N1–H(l) 3.92", "H2–H(l) 3.98", "H2–H(l) 5.08"], "structure_Å": "N1 0.00 0.00 1.45; H2 0.94 0.19 1.81; H3 -0.66 -0.12 2.22; Ir(s) -0.63 1.26 -0.08; Ir(s) -0.10 -1.40 -0.09; H(l) -1.18 -3.68 2.11; H(l) 4.16 2.48 2.29; H(l) 5.35 -2.31 2.10"}, "notes": ["Some of the clean face's values are from a cell of another width."], "run_times": ["a search for a fragment's layers with the learned potential PET-MAD (220 atoms): 7,544 s on 16 vCPUs (AMD EPYC).", "anneals by molecular dynamics, and relaxations with a learned potential, and not DFT (150 atoms): 92 s on one shared H100.", "relaxations with a learned potential, and not DFT, 2 runs (150 to 153 atoms): 2 s each on one shared H100.", "rev-vdW-DF2 relaxation of a slab in our DFT code, 8 runs (150 to 153 atoms): 254 to 1,861 s each on 16 vCPUs (AMD EPYC, Intel Xeon).", "rev-vdW-DF2 single point on a slab in our DFT code, with a search for lower electronic states, 4 runs (150 to 153 atoms): 77 to 819 s each on 16 vCPUs (AMD EPYC, Intel Xeon).", "a search for a fragment's poses with the learned potential PET-MAD (123 atoms): 197 s on 16 vCPUs (AMD EPYC).", "a search for a fragment's poses among spectators with the learned potential PET-MAD (153 atoms): 563 s on 16 vCPUs (AMD EPYC).", "r²SCAN+rVV10 single point on a slab in our DFT code, with a search for lower electronic states, 2 runs (150 to 153 atoms): 229 to 275 s each on 16 vCPUs (AMD EPYC).", "optB88-vdW single point on a slab in our DFT code, with a search for lower electronic states, 2 runs (150 to 153 atoms): 103 to 316 s each on 16 vCPUs (AMD EPYC, Intel Xeon).", "RPBE single point on a slab in our DFT code, with a search for lower electronic states, 2 runs (150 to 153 atoms): 76 to 80 s each on 16 vCPUs (AMD EPYC).", "rev-vdW-DF2 force constants of an adsorbate by finite differences in our DFT code (153 atoms): 755 s on 16 vCPUs (AMD EPYC)."]}